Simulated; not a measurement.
{"formula": "ZnGa12Al7", "space_group": "R-3", "property": "plasma frequency and Fermi velocity", "method": {"name": "r²SCAN", "program": "The DFT code and BoltzTraP2 26.3.1", "known_error": "In our tests on 28 metals, its plasma frequencies missed the measured ones by 13% in the median and were mostly too high, most of all in the magnets Fe and FeSn, at 1.7 and 2.6 times the measured."}, "notes": ["BoltzTraP2 interpolated the bands from 6648 irreducible k-points. The sums over the Fermi surface are at 300 K, without spin–orbit coupling. The plasma frequency is Drude's, unscreened. All electrons are taken to have one mean free path λ, which isn't calculated. Correlations that make electrons heavier are left out."], "values": {"plasma_frequency_eV": 6.63, "rms_fermi_velocity_1e5_m_per_s": 8.99, "resistivity_times_mean_free_path_1e-16_ohm_m2": 10.7, "lowest_plasma_frequency_eV": 6.28, "highest_plasma_frequency_eV": 6.8, "resistivity_times_mean_free_path_along_best_axis_1e-16_ohm_m2": 10.2, "resistivity_times_mean_free_path_along_worst_axis_1e-16_ohm_m2": 11.6}, "structure": {"cell": {"a": 11.601, "c": 9.145}, "sites": [["Zn", "3a", 0, 0, 0], ["Ga", "18f", 0.0438, 0.2538, 0.4246], ["Ga", "18f", 0.0561, 0.5491, 0.6544], ["Al", "3b", 0, 0, 0.5], ["Al", "18f", -0.0043, 0.8575, 0.2479]], "relaxed_in": "r²SCAN", "starting_structure": "a calculated one from the Alexandria database"}, "ground_state": {"method": "r²SCAN", "program": "dft", "energy_above_hull_meV_per_atom": 123, "magnetic_order": "none"}, "notes_on_the_results": {"notes": ["The plasma frequency is 6.80 eV in the ab plane and 6.28 along c, with a root mean square of 6.63. On their own k-mesh, these sums have 0.37 states per eV and atom at the Fermi level.", "The resistivity times λ is 10.2 × 10⁻¹⁶ Ω m² in the ab plane and 11.6 along c, with a harmonic mean of 10.7."]}, "run_times": {"this_property": ["r²SCAN single point with band energies, 16 runs (20 atoms, 162 k-points): from 7 s (bands at 40 k-points) to 3.0 min (bands at 1,330 k-points) on 16 vCPUs, summing to 17 min.", "BoltzTraP2, band interpolation and Boltzmann transport, 5 runs (20 atoms): from 5 s (12 bands, 40 irreducible k-points) to 37 s (13 bands, 2,238 irreducible k-points) on 4 vCPUs (AMD EPYC), summing to 77 s.", "BoltzTraP2, band interpolation and Boltzmann transport (20 atoms, 13 bands, 6,648 irreducible k-points): 2.5 min on 32 vCPUs (AMD EPYC).", "Together these used 5.9 vCPU-hours."]}}